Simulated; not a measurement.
{"film": "amorphous Zn₂SiO₄", "guest": "Y", "method": "Plane-wave PAW DFT in our DFT code, at Γ, in fixed periodic cells with one added atom of the guest. Many starts were proposed by a learned potential, and r²SCAN found every structure here, with a cutoff of 330 eV, coarse grids and a held total spin. Energies are single points at those structures, with a free spin and the program's search for lower electronic states, in r²SCAN, r²SCAN+rVV10 and PBEsol at 570 eV, and in HSE06 and DD-PBE0 at 510 eV. (The cutoffs are smooth, and the program's warnings quote their upper ends, 10% higher.) Another method may prefer another site, spin or path than r²SCAN's. DD-PBE0 is PBE0 with 1/ε∞ of exact exchange, here 0.32. A full shell with a wide gap was tested for a magnetic state only in r²SCAN. There is no spin–orbit coupling, and no thermal or zero-point term. A cell's highest filled and lowest empty Kohn–Sham levels are given where they lie at the guest, shifted for its images, which can put them outside the gap.", "cells": "The film is modelled by 5 periodic cells, with no surface, which were chosen from 8 for a low energy and a wide gap. They were quenched from the melt, with springs to keep hot anions from pairing: 5 by the learned potential NEP89, under 1 GPa, at a median of about 8 K/ps. The learned potential PET-MAD-S 1.6 then annealed each briefly and kept whichever of 320 or more local disturbances lowered it, and r²SCAN+rVV10 relaxed it to zero stress. This record uses 2 of them.", "check_against_measurements": "We found no measured energy of solution or charge level to check these against. Ten ions' bonds in silica, two silicate glasses and As₂Se₃ were a mean of 3.7% from those in X-ray absorption, and mostly too long, which missed our mark of 3%. The measured ions have compensating charges nearby, which these lack, and six are in a glass of another composition.", "known_errors": "Cells scatter by a median 0.14 eV, and in 10 trials another seed's first search moved the stablest energy by a mean of 0.15 eV (each about 6% of a typical one), and at worst by 0.65 eV. In cells four times as large, 9 energies at charge +1 moved by a mean of 0.02 eV (about 1%), 16 at +2 by 0.10 eV (2%), and 10 at higher charges by 0.25 eV (5%), and at worst by 0.53 eV. About a tenth of charged sites have a potential that is centred away from the guest, and can be further off. VASP's r²SCAN, at the same structures, differed from 21 energies of solution by a mean of 0.04 eV (1.5%). A search twice as hard found a site over 0.1 eV lower for 16 of 81 charges, and ended that much higher for 3. Real films have rarer and deeper sites, and other defects, than a few small cells do, and their density may differ.", "film_alone": {"atoms_in_a_cell": {"O": 64, "Si": 16, "Zn": 32}, "density_g_per_cm3": 4.56, "r²SCAN_permittivity_at_Γ_as_a_median_of_three_cells": {"static": 9.92, "optical": 3.15}, "gap_at_Γ_eV": {"r²SCAN": 2.85, "r²SCAN+rVV10": 2.79, "PBEsol": 2.27, "HSE06": 4.15, "DD-PBE0": 5.62}}, "definitions": "An energy of solution is that of moving one atom from its own crystal (hcp Y, relaxed in each semilocal method on a dense mesh), or from the vacuum, to the lowest site found in a cell. Any electrons go to or from the middle of that method's gap. A real contact sets another Fermi level, and each eV higher adds the charge × 1 eV, so a negative energy needn't mean that the metal dissolves. A charge is the whole cell's, and needn't be the guest's oxidation state. Its images are corrected by Kumagai and Oba's scheme. Charges from 0 to +3 were tried. A learned potential relaxed over 100 starts in a cell, in its voids and its bonds, and at each charge r²SCAN relaxed the lowest few and some others. In cell 1 r²SCAN also started from low sites found there for Rh, Sn and In. In cell 2 r²SCAN also started from low sites found there for Pt, La and Ir. The guest replaces no atom, so a slow reaction with the film could end lower. A charge has values only if r²SCAN leaves no loose electron, hole or spin in the film in at least half of the cells, though the film's own bonds may take up or give a pair of electrons. A level under 0 or over the gap lies in a band. Two of the film's atoms count as bonded up to 0.33 Å over their covalent radii's sum, unless both are Si, Ge, B or P and they share two or more N, O or C neighbours. A bond is listed as broken or made only if their distance also changes by over 0.5 Å, and a metal's contacts with metals, Si or Ge aren't listed.", "references'_moments_μB": {"the_free_atom": 1.0, "an_atom_of_its_crystal": {"r²SCAN": 0.7, "r²SCAN+rVV10": 0.6, "PBEsol": 0.0}}, "methods_agree_on": {"the_sign_from_its_crystal": true, "the_sign_from_the_free_atom": true}, "doubts": ["Some of these results are doubtful; see the notes after them."], "notes_on_the_results": {"doubts": ["At charge +1 in cell 2, in r²SCAN, r²SCAN+rVV10, PBEsol, HSE06 and DD-PBE0, an electron lies in the film, away from the guest.", "At charge +1 in cell 2, the program questions the state or energy in HSE06 and DD-PBE0 (gap_may_close).", "At charge +1, the cells' sites rank quite differently in DD-PBE0 than in r²SCAN, so the mean there is probably too high, and its levels unsure."]}, "run_times": ["relaxations with a learned potential, and not DFT, 16 runs (113 atoms): 3 to 21 s each on one shared H100.", "relaxations at each charge, in r²SCAN at the searches' cutoff, in our DFT code, 2 runs (113 atoms): 70 to 87 s each on one H100.", "relaxations at each charge, in r²SCAN at the searches' cutoff, in our DFT code, 6 runs (113 atoms): 84 to 256 s each on 4 vCPUs (AMD EPYC 9755).", "single points in r²SCAN, then r²SCAN+rVV10, then PBEsol, with the search for lower states, in our DFT code, 6 runs (112 to 113 atoms): 65 to 260 s each on 8 vCPUs (AMD EPYC, AMD EPYC 9755).", "single points in HSE06, then DD-PBE0, with the search for lower states, in our DFT code, 2 runs (112 atoms): 13 to 15 s each on one H200.", "relaxations of the film with the guest taken out, in r²SCAN at the searches' cutoff, in our DFT code, 2 runs (112 atoms): 301 to 511 s each on 4 vCPUs (AMD EPYC 9755).", "single points in r²SCAN, with the search for lower states, in our DFT code, 2 runs (112 atoms): 135 to 150 s each on 8 vCPUs (AMD EPYC 9755).", "single points in HSE06, then DD-PBE0, with the search for lower states, in our DFT code, 4 runs (113 atoms): 18 to 43 s each on one H100.", "the free atom in r²SCAN, in our DFT code (1 atoms): 145 s on 8 vCPUs (AMD EPYC).", "the free atom in r²SCAN+rVV10, in our DFT code (1 atoms): 207 s on 8 vCPUs (AMD EPYC).", "the free atom in PBEsol, in our DFT code (1 atoms): 84 s on 8 vCPUs (AMD EPYC).", "the free atom in HSE06, in our DFT code (1 atoms): 171 s on 8 vCPUs (AMD EPYC).", "the free atom in DD-PBE0, in our DFT code (1 atoms): 224 s on 8 vCPUs (AMD EPYC 9755).", "the guest's own crystal, relaxed in r²SCAN, in our DFT code (2 atoms): 64 s on 8 vCPUs (AMD EPYC).", "the guest's own crystal, relaxed in r²SCAN+rVV10, in our DFT code (2 atoms): 63 s on 8 vCPUs (AMD EPYC).", "the guest's own crystal, relaxed in PBEsol, in our DFT code (2 atoms): 26 s on 8 vCPUs (AMD EPYC)."]}